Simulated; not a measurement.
{"material": "amorphous Ge₃₂Se₃₉Te₂₉", "nominal_atomic_percent": {"Ge": 32.0, "Se": 39.0, "Te": 29.0}, "how_its_cells_were_made": "A learned potential (a NEP) cooled 6 melts of about 100 atoms (starting temperature 1200 K) at 0.7 K/ps, under 0.3 GPa, and another, PET-MAD, annealed them. VASP, in r²SCAN+rVV10 without spin, then relaxed each glass's atoms and volume at 0 K. The melts were cooled under a load, which was chosen to bring six trial glasses near their measured densities. So fast a quench leaves more disorder than a real glass has, and the composition may really crystallise or unmix.", "cell": "Number 5 of 6. One cell's values scatter about the glass's.", "atoms_in_the_cell": {"Ge": 32, "Se": 39, "Te": 29}, "structure": {"method": "A learned potential's quench, last relaxed in r²SCAN+rVV10 by our DFT code.", "cubic_cell_side_angstrom": 14.755, "positions_angstrom": {"Ge": [[8.11, 3.42, 10.13], [7.88, 3.36, 2.16], [1.26, 10.38, 11.26], [13.51, 12.82, 12.71], [4.3, 13.33, 4.72], [6.3, 0.86, 7.16], [7.24, 8.4, 12.85], [6.52, 4.61, 13.31], [13.94, 1.28, 7.13], [12.96, 9.22, 11.5], [4.71, 5.12, 2.18], [6.1, 10.78, 14.61], [8.67, 14.59, 9.54], [3.01, 14.37, 2.1], [2.87, 4.71, 11.61], [11.39, 2.41, 2.13], [14.65, 1.28, 3.55], [5.1, 12.85, 13.65], [11.89, 12.72, 6.88], [12.77, 14.09, 1.21], [1.93, 6.37, 4.05], [3.87, 8.74, 2.17], [7.59, 6.19, 9.99], [4.86, 12.01, 7.62], [8.43, 11.83, 7.47], [10.53, 0.43, 13.66], [3.83, 10.08, 10.79], [10.62, 9.5, 5.48], [0.34, 8.94, 2.07], [10.99, 2.56, 7.92], [14.26, 4.07, 11.85], [13.61, 7.71, 5.16]], "Se": [[11.87, 11.12, 12.45], [4.28, 12.46, 11.45], [10.16, 4.32, 1.58], [2.2, 12.88, 3.79], [14.28, 9.8, 9.62], [10.72, 13.21, 0.49], [12.78, 1.58, 0.38], [0.89, 12.7, 11.7], [0.55, 6.22, 5.99], [12.2, 8.5, 6.94], [13.48, 13.95, 3.5], [2.19, 10.08, 1.11], [4.14, 14.34, 6.99], [5.17, 0.05, 3.08], [0.64, 6.6, 2.09], [14.5, 12.99, 0.11], [12.05, 3.94, 12.69], [10.21, 1.86, 10.09], [7.75, 8.6, 10.57], [2.98, 4.3, 3.68], [13.21, 3.37, 8.01], [12.33, 14.69, 11.94], [4.07, 6.87, 0.74], [9.89, 0.68, 2.76], [5.18, 5.41, 11.5], [8.22, 3.13, 12.59], [14.23, 12.54, 6.89], [7.81, 6.46, 14.11], [10.65, 8.6, 3.25], [9.61, 4.28, 7.1], [3.05, 13.69, 14.59], [13.06, 3.07, 3.73], [1.49, 1.45, 1.78], [3.46, 8.16, 4.43], [1.02, 1.5, 5.61], [5.48, 11.39, 5.38], [10.94, 11.81, 4.89], [6.67, 11.9, 9.14], [4.99, 9.12, 13.31]], "Te": [[6.64, 0.17, 13.51], [14.58, 14.24, 8.88], [8.73, 2.24, 4.5], [5.89, 3.02, 5.75], [8.28, 9.37, 6.57], [8.18, 14.12, 5.99], [8.59, 10.24, 14.06], [11.93, 6.45, 3.61], [2.76, 10.81, 8.3], [4.93, 3.34, 0.25], [14.59, 9.96, 4.35], [10.64, 11.88, 8.97], [11.57, 0.57, 6.15], [5.96, 10.24, 2.38], [12.13, 6.21, 13.87], [1.32, 4.53, 13.67], [6.25, 1.12, 9.74], [6.31, 6.67, 7.71], [10.85, 7.66, 11.93], [8.61, 13.62, 12.08], [13.13, 9.41, 0.45], [0.27, 1.62, 11.23], [0.14, 8.6, 13.18], [2.54, 2.67, 9.99], [6.92, 5.59, 3.37], [4.57, 4.55, 7.66], [14.3, 5.95, 10.01], [10.23, 5.73, 9.2], [2.12, 6.88, 10.31]]}}, "density": {"method": "The volume that VASP's r²SCAN+rVV10 gave after the learned potential's quench.", "known_error": "It was about 4% under the measured density in 32 chalcogenide glasses and films.", "g_per_cm3": 4.71}, "thermal_conductivity": {"method": "Calculated by the harmonic theory of Allen and Feldman, in r²SCAN+rVV10 without spin, by our plane-wave PAW DFT code. That relaxed the cell's atoms again at its volume, to 0.003 eV/Å, and found its force constants by perturbation theory, at 300 eV and Γ. They were interpolated to 4×4×4 wavevectors, with the long-ranged forces of the Born charges. A mode's diffusivity sums its couplings to the others by the heat flux, and we gave that sum's delta function a Gaussian's standard deviation of 0.35 meV, which is four spacings of the lower half of the modes. The modes have Bose–Einstein statistics, and the structure is frozen at every temperature. Anharmonicity, the long free paths of sound waves, any electrons' heat and a film's interfaces are left out.", "known_error": "It usually reads low, and it failed its check on changes. For about 35 chalcogenide glasses and films at room temperature, it gave a median of about 0.75 of the measured value, and 0.6 to 1.15 for eight in ten. Most bulk selenides read about 0.7, as did Ge₂Sb₂Te₅, the best-measured film, while one laboratory's films and two Te-rich glasses mostly read high. It followed the changes among bulk Ge–Ga–Se glasses, but among like tellurides it did worse than assuming none. Other temperatures are unchecked, and many such glasses soften or crystallise below 600 K.", "at_300_k_w_per_m_k": 0.125, "along_x_y_and_z_at_300_k_w_per_m_k": [0.13, 0.122, 0.123], "by_temperature_w_per_m_k": {"100 K": 0.114, "150 K": 0.12, "200 K": 0.123, "250 K": 0.124, "300 K": 0.125, "400 K": 0.126, "500 K": 0.126, "600 K": 0.126}}, "dielectric_response": {"method": "Perturbation theory in r²SCAN+rVV10 by our DFT code, on one shifted k-point, with the ions' part from the harmonic modes at Γ. One soft mode can dominate that part in a cell.", "known_error": "These weren't checked against measurements, and defect levels in a quenched cell's gap can inflate them. In 99 chalcogenide cells the electronic constant was a median 6% above that of a method in VASP, and the static one 9%. In this cell, the program warned that the k-points may be too few for this response.", "electronic_dielectric_constant": 9.37, "static_dielectric_constant": 14.2, "mean_born_charges_e": {"Ge": 2.28, "Se": -1.5, "Te": -0.51}}, "run_times": ["r²SCAN+rVV10 relaxation, perturbation theory with a field and Allen–Feldman sums in our DFT code (100 atoms): 1,148 s on 16 vCPUs (AMD EPYC)."]}